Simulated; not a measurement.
{"formula": "Sr2RhPuO6", "space_group": "P2_1/c", "property": "electric field gradients and quadrupole couplings", "method": {"name": "r²SCAN+U (U = 1 eV on Pu)", "program": "dft", "known_error": "In our tests on 74 crystals, none a known magnet or with a U, 83 quadrupole couplings lay typically 10% from the measured ones, but small ones can be far off, and in four salts with nearly degenerate d orbitals Fe's Mössbauer splittings were mostly 1.6 to 3 times too large."}, "notes": ["The gradients are for atoms at rest. Vzz is the tensor's principal value of largest size. A coupling is the size of eQVzz/h, for the isotope's tabulated quadrupole moment Q (Stone, IAEA, INDC(NDS)-0833, 2021). A site's number counts its element's sites in the structure's order.", "Spin–orbit coupling is left out, which can move the gradients at and beside Pu. In our tests it moved some heavy elements' by next to nothing, and Bi's in Bi₂Se₃ by over half.", "The gradients are those of the magnetic state, whose order, uneven filling of the orbitals or slight distortion can give a site a gradient or an asymmetry that the structure's symmetry forbids. Where it makes a site's atoms differ, the largest is given. An NQR line leaves out the hyperfine field of that order, which would split it.", "The remaining notes are on the crystal's structure and ground state.", "r²SCAN+U can choose the wrong magnetic order, or give one to a crystal that really has none."], "caution": "Some of these results are doubtful; see the notes after them.", "values": {"sites": {"Sr": {"Vzz_1e21_V_per_m2": -4.4, "asymmetry": 0.4, "isotope": "87Sr", "quadrupole_coupling_size_MHz": 32.5, "highest_NQR_line_MHz": 5.34}, "Rh": {"Vzz_1e21_V_per_m2": -1.11, "asymmetry": 0.01}, "Pu": {"Vzz_1e21_V_per_m2": null}, "O1": {"Vzz_1e21_V_per_m2": 7.39, "asymmetry": 0.09, "Vzz_axis": "towards a neighbouring Rh", "isotope": "17O", "quadrupole_coupling_size_MHz": 4.58, "highest_NQR_line_MHz": 1.37}, "O2": {"Vzz_1e21_V_per_m2": 7.02, "asymmetry": 0.13, "Vzz_axis": "towards a neighbouring Rh", "isotope": "17O", "quadrupole_coupling_size_MHz": 4.35, "highest_NQR_line_MHz": 1.3}, "O3": {"Vzz_1e21_V_per_m2": 6.85, "asymmetry": 0.11, "Vzz_axis": "towards a neighbouring Rh", "isotope": "17O", "quadrupole_coupling_size_MHz": 4.24, "highest_NQR_line_MHz": 1.27}}}, "structure": {"cell": {"a": 5.784, "b": 5.805, "c": 9.904, "beta": 125.06}, "sites": [["Sr", "4e", 0.2376, 0.0339, 0.7472], ["Rh", "2a", 0, 0, 0], ["Pu", "2d", 0.5, 0, 0.5], ["O", "4e", 0.1685, 0.2213, 0.4601], ["O", "4e", 0.235, 0.7135, 0.4588], ["O", "4e", 0.3214, 0.0193, 0.2441]], "relaxed_in": "r²SCAN+U (U = 1 eV on Pu)", "starting_structure": "a calculated one from the Alexandria database"}, "ground_state": {"method": "r²SCAN+U", "program": "dft", "energy_above_hull_meV_per_atom": 10, "magnetic_order": "ferromagnetic"}, "notes_on_the_results": {"notes": ["In 10²¹ V/m², Vzz comes out as +12.5 (asymmetry 0.96) at Pu. That isn't given as a value, since the f shell may be partly filled, and this calculation can't be relied on for which of its orbitals are filled.", "By Löwdin's projections, O1's p orbital along the axis of Vzz holds 1.50 electrons, and the two across it 1.69 each on average; O2's p orbital along the axis of Vzz holds 1.50 electrons, and the two across it 1.68 each on average; O3's p orbital along the axis of Vzz holds 1.50 electrons, and the two across it 1.67 each on average. These counts move charge from anions to cations, so they compare only between sites with like neighbours, and to about 0.03 electron. In our tests an imbalance of under 0.2 electron followed the gradient poorly.", "Where the asymmetry is near 1, Vzz's sign and axis say little.", "The remaining notes are on the crystal's structure and ground state.", "The ground state's moments on plutonium are the spins alone, without the orbital moments that spin–orbit coupling brings. The real moments on plutonium, and their order, may be quite different, or they may vanish.", "The electrons with a U may settle in several states, and this is the lowest that a search found in this cell."]}, "run_times": {"this_property": ["r²SCAN+U single point with electric field gradients (20 atoms, 192 k-points, spin-polarised): 69 s on 16 vCPUs (Intel Xeon).", "r²SCAN+U single point (20 atoms, 192 k-points, spin-polarised): 1.9 min on 16 vCPUs (Intel Xeon).", "Together these used 49 vCPU-minutes."]}}